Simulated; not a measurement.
{"formula": "Ag2Mn(BO3)2", "space_group": "R-3", "property": "magnetocrystalline anisotropy and orbital moments", "method": {"name": "r²SCAN with spin–orbit coupling, in the projected form, by second variation", "program": "dft", "known_error": "On insulators with first-row d³ or high-spin d⁵ ions in our tests, it missed the measured anisotropy by up to 0.35 meV per magnetic atom. On eight of those in the DFT code, second variation missed by up to 0.13 meV, which was half of that crystal's measured value, and gave the wrong sign for one with a tiny anisotropy. r²SCAN has no unique form for spins that can tilt. On 60 random magnets with small cells, in the DFT code but with older PAW data and coarser k-meshes, the spin–orbit part in its multicollinear form, which we trust less, differed from the projected form's by a median of 21%, and had the other sign for 6. In the projected form, second variation came within 10% of self-consistent runs for 56 of the 58 of those that had both."}, "notes": ["Spin–orbit coupling is added to the collinear state by second variation. In r²SCAN the spin moments within atomic spheres are Mn ±2.56 μB. This calculation leaves out the U, so its moments and gap differ from the ground state's. Without spin–orbit coupling, and on a rough k-mesh, the gap is about 1.8 eV.", "The anisotropy is for 0 K, and includes the dipolar energy. We haven't tested the orbital moments against measurements.", "The remaining notes are on the crystal's structure and ground state.", "In our tests on oxides, the gap in r²SCAN with a U missed measured ones by 0.5 eV on average, and was about as often too wide as too narrow.", "r²SCAN+U can choose the wrong magnetic order, or give one to a crystal that really has none."], "caution": "Some of these results are doubtful; see the notes after them.", "structure": {"cell": {"a": 4.819, "c": 17.269}, "sites": [["Ag", "6c", 0, 0, 0.1908], ["Mn", "3a", 0, 0, 0], ["B", "6c", 0, 0, 0.3938], ["O", "18f", 0.0221, 0.4165, 0.2689]], "relaxed_in": "r²SCAN+U (U = 1.7 eV on Mn)", "starting_structure": "a calculated one from the Open Quantum Materials Database"}, "values": {"anisotropy_constant_MJ_per_m3": -0.032, "anisotropy_energy_meV_per_magnetic_atom": -0.023, "easy_plane_at_right_angles_to": "c", "direction_is_clear_of_the_known_error": false, "orbital_moments_μB": {"spins along c": {"Mn": -0.014}, "spins along [1 −0.85 0]": {"Mn": -0.015}}}, "ground_state": {"method": "r²SCAN+U", "program": "dft", "energy_above_hull_meV_per_atom": 45, "magnetic_order": "antiferromagnetic"}, "notes_on_the_results": {"notes": ["In the calculated order, spins are parallel out to 4.82 Å, and opposed in all of the Mn–Mn pairs at 6.39 Å and in all at 8.01 Å. The real crystal's pattern can be another.", "The spins come out lying in the plane at right angles to c. Along c they cost 0.0233 meV per magnetic atom more, so K = −0.0322 MJ/m³. K is less than semilocal functionals usually miss by in an insulator, so which direction is easier isn't settled.", "In meV per magnetic atom, the energy along [1 −0.85 0] less that along c is made of +0.0104 from spin–orbit coupling in second variation and −0.0337 from the dipolar fields between the atoms (without a sample's shape). Half the change in each element's spin–orbit energy is Ag −0.0161, Mn +0.0230, B +0.0000, O +0.0028. That splits what two elements cause together equally between them, and would add up to the first part if second order were exact.", "Orbital moments are means over a site's atoms, projected on orthogonalised (Löwdin) atomic orbitals, in second variation, and positive where parallel to the atom's spin.", "The dipolar part is summed over the spin density of the run without spin–orbit coupling. It leaves out each atom's field on itself, taking an atom to be all the points that lie nearest to it.", "In its projected form, r²SCAN sees the spin density only along the direction that is being tested, so a tilt of the spins away from that direction has no exchange field.", "The finest k-mesh has 400 points, with a smearing of 0.05 eV. The directions are compared by their free energies at that smearing. The PAW data and the cutoff, of 594 eV, are the defaults of the DFT code.", "The remaining notes are on the crystal's structure and ground state.", "The crystal's relaxation began in space group P-1 with 11 atoms in the primitive cell, and ended within 0.03 Å of the higher symmetry of space group R-3."]}, "run_times": {"this_property": ["r²SCAN single point (22 atoms, 50 k-points, spin-polarised): 20 s on 4 vCPUs (Intel Xeon).", "NumPy and SciPy, dipolar sum over the spin density: 10 s on 4 vCPUs (Intel Xeon).", "r²SCAN single point with force-theorem magnetic anisotropy, continued from the converged state, 2 runs (22 atoms, 50 k-points, spin-polarised): 77 s and 5.5 min (400-point k-mesh for the non-self-consistent bands) on 4 vCPUs (Intel Xeon).", "Together these used 29 vCPU-minutes."]}}